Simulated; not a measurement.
{"formula": "MoMnRhSi", "space_group": "F-43m", "property": "magnetic moments under pressure", "method": {"name": "r²SCAN, from cells of slightly less and more volume with the shape and atoms relaxed, at 0 K", "program": "dft", "known_error": "In our tests of r²SCAN on three strongly magnetic metals, the net moment's fall with pressure was within 12% of the measured one in two of them, but three times too small in YFe₂, and in 29 crystals whose d ln m/d ln V was 1 or more, another meta-GGA found no magnetic order in half, and typically differed by a factor of two in the rest."}, "notes": ["The remaining notes are on the crystal's structure and ground state.", "r²SCAN can give a metal moments that are too large, or that the real one lacks, and can choose the wrong order."], "structure": {"cell": {"a": 5.982}, "sites": [["Mo", "4a", 0, 0, 0], ["Mn", "4c", 0.25, 0.25, 0.25], ["Rh", "4b", 0.5, 0.5, 0.5], ["Si", "4d", 0.75, 0.75, 0.75]], "relaxed_in": "r²SCAN", "starting_structure": "a calculated one from the Alexandria database"}, "values": {"log_moment_slope_with_log_volume": 1.63, "hydrostatic_bulk_modulus_GPa": 213}, "ground_state": {"method": "r²SCAN", "program": "dft", "energy_above_hull_meV_per_atom": 102, "magnetic_order": "ferrimagnetic"}, "notes_on_the_results": {"notes": ["With 2% less and more volume (steps of 0.02 in ln V), and the shape and atoms relaxed, in the same magnetic order, the pressure changes by +4.47 and −4.04 GPa, which is a bulk modulus of 213 GPa.", "The integral of the spin density's size, which is 1.17 μB per atom, changes by −3.25% when squeezed and by +3.27% when stretched, so d ln m/d ln V is 1.63. The net moment changes by 0.000 and +0.001 μB per formula unit."]}, "run_times": {"this_property": ["r²SCAN relaxation in a fixed cell, 3 runs (4 atoms, 16×16×16 k-mesh, spin-polarised, 1 step): 4 to 11 s each on 16 vCPUs, summing to 25 s."]}}